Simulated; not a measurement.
{"formula": "FeZrF6", "space_group": "P-1", "property": "refractive index and optical absorption", "method": {"name": "r²SCAN+U by independent particles, moved to HSE06's gap, without excitons, local fields, phonons or spin–orbit coupling", "program": "dft", "known_error": "We have no test on magnets, and in our tests on 54 other crystals with direct gaps over 1.2 eV, it missed the refractive index measured below the gap by 3% on average."}, "notes": ["In a magnet one shift for all transitions is crude, and those within an ion's own shell, which colour many such crystals, are missing.", "The onsets share the error of HSE06's gap. In our tests on 44 magnetic insulators of 3d metals, HSE06 missed the measured gap, mostly an edge of absorption, by 0.7 eV on average, and was usually too wide.", "The remaining notes are on the crystal's structure and ground state.", "In our tests on five chlorides and bromides, the gap in r²SCAN with a U was up to 1.5 eV too narrow. We have tested no fluoride, whose gap may be several eV too narrow.", "r²SCAN+U can choose the wrong magnetic order, or give one to a crystal that really has none."], "caution": "The crystal's structure or ground state is in some doubt; see the notes after the results.", "values": {"refractive_index_at_long_wavelengths": 1.49, "electronic_permittivity": 2.22, "refractive_index_at_589_nm": 1.5, "refractive_index_at_589_nm_by_polarisation": {"at 51° from a": 1.49, "at 22° from b": 1.51, "at 44° from c": 1.51}, "birefringence_at_long_wavelengths": 0.02, "birefringence_at_589_nm": 0.024, "abbe_number": 49, "onset_of_direct_absorption_at_1_per_μm_eV": 4.27, "onset_above_band_gap_eV": 0.35, "onset_of_direct_absorption_at_10_per_μm_eV": 4.39, "direct_absorption_at_589_nm_per_μm": 0, "efficiency_of_an_ideal_solar_cell_0.5_μm_thick_by_direct_absorption_percent": 0.0}, "structure": {"cell": {"a": 5.46, "b": 5.521, "c": 5.687, "alpha": 61.53, "beta": 61.83, "gamma": 60.25}, "sites": [["Fe", "1a", 0, 0, 0], ["Zr", "1h", 0.5, 0.5, 0.5], ["F", "2i", 0.1651, 0.3443, 0.7452], ["F", "2i", 0.2478, 0.8349, 0.2526], ["F", "2i", 0.3455, 0.7469, 0.743]], "relaxed_in": "r²SCAN+U (U = 2.5 eV on Fe)", "starting_structure": "a calculated one from the Open Quantum Materials Database"}, "ground_state": {"method": "r²SCAN+U", "program": "dft", "energy_above_hull_meV_per_atom": 20, "magnetic_order": "antiferromagnetic"}, "notes_on_the_results": {"notes": ["Every transition is moved up by 0.70 eV, which makes the least direct gap 3.94 eV, as in HSE06. That is also its band gap, to within 0.02 eV.", "The transition across r²SCAN+U's least direct gap is forbidden or nearly so: its Kane energy 2|p|²/m is under 0.01 eV. No transition at that point up to 3.0 eV higher has a mean Kane energy of 1 eV.", "Direct absorption that is under 1 per μm, but can still matter in a thick piece, begins at the least direct gap of 3.94 eV.", "Some polarisation reaches 1 per μm at 4.17 eV, and at 4.31 eV all of them do, a spread of 0.15 eV. The first polarisation lies at 52° from c and the last at 53° from a, 75° apart. In between, the strongest absorption falls back to 1.0 per μm, at 4.24 eV.", "Up to 11 eV, the mean ε₂, smoothed by 0.1 eV, has peaks of 0.50 at 4.4 eV, 0.51 at 6.5 eV, 0.38 at 7.9 eV and 4.0 at 9.0 eV.", "The remaining notes are on the crystal's structure and ground state.", "The crystal's relaxation moved far from the starting structure."]}, "run_times": {"this_property": ["HSE06 single point with band energies (16 atoms, 24 k-points, bands at 5 k-points, spin-polarised): 61 s on 16 vCPUs (AMD EPYC).", "r²SCAN+U single point with independent-particle optics (16 atoms, 196 k-points, 142 bands, k·p interpolation between the k-points, spin-polarised): 2.5 min on 16 vCPUs (AMD EPYC).", "r²SCAN+U single point with independent-particle optics (16 atoms, 196 k-points, 1 k-point for the optics, 47 empty bands, spin-polarised): 87 s on 16 vCPUs (Intel Xeon).", "Together these used 80 vCPU-minutes."]}}